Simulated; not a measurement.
{"formula": "Mn2SnTe4", "space_group": "Pnma", "property": "orbital make-up of the electronic states", "method": {"name": "r²SCAN+rVV10, with Löwdin's projections of the states", "program": "our DFT code", "known_error": "In our tests on 61 crystals, our DFT code and VASP agreed within 0.05 eV on a centre and 1 point on a share nine times in ten, but another choice of orbitals often changes a share by 10 to 60% of itself, and typically moves a centre by 0.1 eV, or by 0.3 for an early metal's d and 0.7 for a metal's p."}, "notes": ["Our DFT code projects the states on free atoms' orbitals, made orthogonal by Löwdin's method, and our own script averages over energy, so counts and shares are approximate.", "A shell's centre is the mean energy of the middle 80% of its filled states, over all its element's atoms, and its marks are the means around their 10% and 90% points. Its count includes its share of the bonds, so a formally empty shell has one too.", "Energies are from the Fermi level, and states are counted down to −12 eV, or −17 for Sn 5s, Sn 5p, Te 5s and Te 5p. A shell may have gaps between its marks, so its centre is a mean and needn't be a level. Weight in a distant band can pull a mark far out, and the centre too.", "Densities of states are of both spins, and are converged to about 5%, except beside narrow peaks and in dips. Those at the Fermi level are averaged over about 0.1 eV, so beside a steep edge they take in its tail.", "The rest of the states lies in shells that aren't named, such as most elements' outer s, or in no orbital, as between the atoms. Most metals' empty p shells aren't projected on, so their neighbours' counts and shares take in part of that weight.", "These states are calculated without spin–orbit coupling, which would split Sn 5p and Te 5p.", "The remaining notes are on the crystal's structure and ground state.", "r²SCAN+rVV10 can give a metal moments that are too large, or that the real one lacks, and can choose the wrong order."], "caution": "The crystal's structure or ground state is in some doubt; see the notes after the results.", "values": {"filled_shells": {"Mn 3d": {"electrons_per_atom": 5.4, "centre_eV": -3.61, "lower_mark_eV": -4.4, "upper_mark_eV": -1.8}, "Sn 5s": {"electrons_per_atom": 1.4, "centre_eV": -8.59, "lower_mark_eV": -12.5, "upper_mark_eV": -5.5}, "Sn 5p": {"electrons_per_atom": 2.3, "centre_eV": null, "lower_mark_eV": null, "upper_mark_eV": -2.2}, "Te 5s": {"electrons_per_atom": 1.8, "centre_eV": -11.46, "lower_mark_eV": -12.5, "upper_mark_eV": -7.8}, "Te 5p": {"electrons_per_atom": 4.6, "centre_eV": -2.92, "lower_mark_eV": -5.3, "upper_mark_eV": -1.0}}, "states_at_the_fermi_level_per_eV_per_atom": 0.06, "mean_states_per_eV_per_atom_in_ranges_from_the_fermi_level": {"−1.5 to 0 eV": 0.45, "−0.3 to 0 eV": 0.092, "0 to 0.3 eV": 0.095, "0 to 1.5 eV": 0.27}, "shares_at_the_fermi_level_percent": {"Te 5p": 63, "Mn 3d": 16, "Sn 5s": 14, "Te 5s": 1, "Sn 5p": 1, "the rest": 5}, "states_at_the_fermi_level_per_eV_per_atom_of_its_element": {"Mn 3d": 0.033, "Sn 5s": 0.057, "Sn 5p": 0.005, "Te 5s": 0.001, "Te 5p": 0.066}}, "structure": {"cell": {"a": 14.5, "b": 8.381, "c": 6.986}, "sites": [["Mn", "4a", 0, 0, 0], ["Mn", "4c", 0.2347, 0.25, 0.5046], ["Sn", "4c", 0.4141, 0.25, 0.9158], ["Te", "4c", 0.0846, 0.25, 0.7621], ["Te", "4c", 0.4089, 0.25, 0.309], ["Te", "8d", 0.1706, 0.0051, 0.2353]], "relaxed_in": "r²SCAN+rVV10", "starting_structure": "a calculated one from the Alexandria database"}, "ground_state": {"method": "r²SCAN+rVV10", "program": "our DFT code", "energy_above_hull_meV_per_atom": 55, "magnetic_order": "ferrimagnetic"}, "notes_on_the_results": {"notes": ["Part of Sn 5p lies far down, among the s bands, which pull its lower mark down to −11.5 eV, and can pull its centre too, which comes out at −5.10 eV, so neither is given as a value.", "Within 1.5 eV of the Fermi level the density of states, per eV and atom and averaged over about 0.1 eV, is highest (0.81) at the upper end of that range. Within 1.5 eV of the Fermi level it is lowest (0.051) at −0.05 eV.", "The remaining notes are on the crystal's structure and ground state.", "The crystal's relaxation moved far from the starting structure.", "Its opposed Mn moments are equal, as in an antiferromagnet, and it counts as ferrimagnetic only because no symmetry relates their sites.", "A non-collinear magnetic order, of which none was calculated, is likely to be lower."]}, "run_times": {"this_property": ["Our DFT code, r²SCAN+rVV10 single point with density of states (28 atoms, 75 k-points, 400-point k-mesh for the density of states, spin-polarised): 8.4 min on 16 vCPUs (Intel Xeon)."]}}